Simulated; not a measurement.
{"formula": "Sc6Cu5Au", "space_group": "Cmmm", "property": "orbital make-up of the electronic states", "method": {"name": "r²SCAN, with Löwdin's projections of the states", "program": "our DFT code", "known_error": "In our tests on 61 crystals, our DFT code and VASP agreed within 0.05 eV on a centre and 1 point on a share nine times in ten, but another choice of orbitals often changes a share by 10 to 60% of itself, and typically moves a centre by 0.1 eV, or by 0.3 for an early metal's d and 0.7 for a metal's p."}, "notes": ["Our DFT code projects the states on free atoms' orbitals, made orthogonal by Löwdin's method, and our own script averages over energy, so counts and shares are approximate.", "A shell's centre is the mean energy of the middle 80% of its filled states, over all its element's atoms, and its marks are the means around their 10% and 90% points. Its count includes its share of the bonds, so a formally empty shell has one too.", "Energies are from the Fermi level, and states are counted down to −12 eV, or −17 for Sc 3d. A shell may have gaps between its marks, so its centre is a mean and needn't be a level. Weight in a distant band can pull a mark far out, and the centre too.", "Densities of states are of both spins, and are converged to about 5%, except beside narrow peaks and in dips. Those at the Fermi level are averaged over about 0.1 eV, so beside a steep edge they take in its tail.", "The rest of the states lies in shells that aren't named, such as most elements' outer s, or in no orbital, as between the atoms. Most metals' empty p shells aren't projected on, so their neighbours' counts and shares take in part of that weight.", "The d shell of Sc is wide enough to take in part of the neighbours' states, so its weight in the filled states and at the Fermi level can be too high.", "These states are calculated without spin–orbit coupling, which would split Au 5d."], "structure": {"cell": {"a": 4.606, "b": 13.813, "c": 6.555}, "sites": [["Sc", "4k", 0, 0, 0.2441], ["Sc", "8n", 0, 0.3305, 0.2464], ["Cu", "2b", 0.5, 0, 0], ["Cu", "4i", 0, 0.1629, 0], ["Cu", "4j", 0, 0.1684, 0.5], ["Au", "2c", 0.5, 0, 0.5]], "relaxed_in": "r²SCAN", "starting_structure": "a calculated one from the Alexandria database"}, "values": {"filled_shells": {"Sc 3d": {"electrons_per_atom": 1.9, "centre_eV": -1.94, "lower_mark_eV": -4.6, "upper_mark_eV": -0.3}, "Cu 3d": {"electrons_per_atom": 9.7, "centre_eV": -3.31, "lower_mark_eV": -3.8, "upper_mark_eV": -2.7}, "Au 5d": {"electrons_per_atom": 9.5, "centre_eV": -5.55, "lower_mark_eV": -5.8, "upper_mark_eV": -4.5}}, "states_at_the_fermi_level_per_eV_per_atom": 0.63, "mean_states_per_eV_per_atom_in_ranges_from_the_fermi_level": {"−1.5 to 0 eV": 0.59, "−0.3 to 0 eV": 0.63, "0 to 0.3 eV": 0.63, "0 to 1.5 eV": 0.92}, "shares_at_the_fermi_level_percent": {"Sc 3d": 60, "Cu 3d": 7, "Au 5d": 1, "the rest": 32}, "states_at_the_fermi_level_per_eV_per_atom_of_its_element": {"Sc 3d": 0.76, "Cu 3d": 0.11, "Au 5d": 0.07}}, "ground_state": {"method": "r²SCAN", "program": "our DFT code", "energy_above_hull_meV_per_atom": 5, "magnetic_order": "none"}, "notes_on_the_results": {"notes": ["Within 1.5 eV of the Fermi level the density of states, per eV and atom and averaged over about 0.1 eV, is highest (1.57) at +0.65 eV. It stays above half of that from +0.38 to +0.93 eV. Within 1.5 eV of the Fermi level it is lowest (0.21) at +1.10 eV."]}, "run_times": {"this_property": ["Our DFT code, r²SCAN single point with density of states (12 atoms, 384 k-points, 2,250-point k-mesh for the density of states): 54 s on 16 vCPUs (AMD EPYC)."]}}